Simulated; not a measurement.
{"what": "Modifying a surface, as before an etch: added Cl, on bare Ag(100)", "coverage": "4 Cl atoms in the cell, which is 3.0 per nm², or 1/4 for each (1×1) cell of the unreconstructed face", "series": "The coverage changes, through 1, 4, 8, 12, 16 and 24 in the cell.", "method": "Plane-wave PAW DFT in our DFT code, with a smooth cutoff centred on 570 eV, a Γ-centred 3×3 mesh, a dipole correction, and Gaussian smearing of 0.2 eV, extrapolated to zero. Slabs and gases were relaxed in r²SCAN+rVV10. RPBE and rev-vdW-DF2 are single points on the r²SCAN+rVV10 structures and lattice, and of those only rev-vdW-DF2 has dispersion. The cell keeps the untreated lattice, so a modified layer can be strained. Energies have no zero-point, thermal or spin–orbit terms, and none is a barrier. Each slab's energy had a search for lower electronic states, spin-polarised ones included. Each gas is the lowest of a few shapes, in each functional's own lowest spin, which needn't be the measured ground state.", "starting_surface": "Ag₈₀, over 132.9 Å². The slab was cut from the bulk crystal, with 5 atomic layers. The lowest 2 are held at the bulk's places.", "search": "Basin hopping with short anneals, on the learned potentials PET-MAD-XS and PET-MAD-S (1.6), which have no spin, tried 10,115 structures, with the added atoms on the surface, in its bonds and beneath it. The lowest structures with other added elements were also tried here, first on a learned potential. The surface's own atoms could move, but none was added or lost. A structure didn't count if a molecule had come off, if two like added atoms had bonded, if one lay among the held atoms, or if it stood over 6 Å above the starting top. DFT calculated 16 of them and relaxed 9, with PET-MAD-S choosing the optimiser's steps. DFT ranked them without spin, apart from the few that had a search for lower states. The lowest in this cell needn't be the real surface's form, nor one that it can reach.", "known_errors": "This kind's check against measurements passed for structures, and missed for energies and levels. In r²SCAN+rVV10, 25 bond lengths of adatoms on metals, Si and Ge were off by a mean 1.3% (0.03 Å), and the commonest site was right in all 30 layers, though for I on Ni(100) the lowest structure was a rebuilt one, and not the measured overlayer. It overbound H, O, Cl and I on metals by a mean 12% of the bond to the free atom (0.41 eV in 14 cases, against a mark of 8%), and by 28% in the four with a halogen. On those 14, rev-vdW-DF2 erred by 12% and RPBE by 5%. They take the lowest calculated coverage, which can be below the measured one. In r²SCAN+rVV10, eight changes of a work function, ionisation energy or electron affinity were off by a mean 38% (0.51 eV, against a mark of 25%), and 11 of 12 measured signs were right. The largest error was 87% (2.6 eV), for O on diamond, where the search found a rebuilt layer that the real surface needn't have. Against nine measured enthalpies of reactions among main-group gases, the bare electronic energies were off by a mean 2% (0.16 eV) in r²SCAN+rVV10, 8% in RPBE, 5% in rev-vdW-DF2 and 2% in HSE06. Against four of tungsten's fluorides, which also lack spin–orbit coupling, r²SCAN+rVV10 overbound by a mean 7% (0.9 eV). Removal energies haven't been checked against measurements, and aren't etch rates. They can jump by several eV between coverages, with how well the hole heals. Of about 1,600 whose remaining atoms another calculation also reached, a fifth were over 10% lower with the rest in its lowest known form. RPBE's removal energies can be far below the others'. In one test each on Si, TiN and HfO₂, relaxing the slabs in RPBE at its own volume raised them by 1, 5 and 19% (up to 0.65 eV), which closed under a fifth of that difference. A second search, twice as hard and from another seed, ended over 0.05 eV a cell above or below the first in 3 of 78 plain overlayers, and in 33 of 76 rebuilt layers. Those 33 differed by a median 3% of the mean reaction energy (0.04 eV), and four by over 10%. On the same structures and one k-point, VASP differed from our DFT code by a mean 0.7% in both 173 reaction energies (0.01 eV) and 100 removal energies (0.03 eV).", "lowest_structure_in_r²SCAN+rVV10": "The added atoms lie on the surface, and break none of its back bonds.", "reaction_energies_eV (negative is downhill)": [{"reaction": "1/2 Cl₂(g) → Cl(surface)", "mean_from_the_starting_surface": {"r²SCAN+rVV10": -2.18, "RPBE": -1.38, "rev-vdW-DF2": -1.8}, "methods_on_its_sign": "they agree", "mean_from_1_to_4_in_the_cell": {"r²SCAN+rVV10": -2.18, "RPBE": -1.38, "rev-vdW-DF2": -1.81}}, {"reaction": "Cl(g) → Cl(surface)", "mean_from_the_starting_surface": {"r²SCAN+rVV10": -3.49, "RPBE": -2.67, "rev-vdW-DF2": -3.22}, "methods_on_its_sign": "they agree"}, {"reaction": "HCl(g) → Cl(surface) + 1/2 H₂(g)", "mean_from_the_starting_surface": {"r²SCAN+rVV10": -1.22, "RPBE": -0.47, "rev-vdW-DF2": -0.94}, "methods_on_its_sign": "they agree"}], "taking_off_an_atom": {"about": "The energy to take one atom of the surface into the gas, alone or with ligands from within 5 Å. PET-MAD-S ranked up to 12 unlike atoms that have enough within that reach, mostly with only their own and the nearest others, and DFT relaxed what the easiest of those left behind. That had no further search, so each value is an upper bound on its reaction's energy in this cell. A lone atom was taken from a modified site. Bonds and moves are net changes, since a like atom can drop into the hole. Only these products were tried.", "from_this_surface": [{"leaves_as": "Ag(g)", "its_unpaired_electrons_in_r²SCAN+rVV10": 1, "energy_eV": {"r²SCAN+rVV10": 3.52, "RPBE": 2.07, "rev-vdW-DF2": 3.03}, "methods_on_the_sign": "they agree", "bonds_cut": {"Ag–Ag": 8, "Ag–Cl": 2}, "atoms_tried": 2, "largest_move_of_the_rest_Å": 0.23}, {"leaves_as": "AgCl(g)", "its_unpaired_electrons_in_r²SCAN+rVV10": 0, "energy_eV": {"r²SCAN+rVV10": 3.76, "RPBE": 1.8, "rev-vdW-DF2": 3.12}, "methods_on_the_sign": "they agree", "bonds_cut": {"Ag–Ag": 8, "Ag–Cl": 4}, "its_ligands": "It had 1 of its 1 ligand already.", "atoms_tried": 3, "largest_move_of_the_rest_Å": 0.24}], "from_the_starting_surface": [{"leaves_as": "Ag(g)", "its_unpaired_electrons_in_r²SCAN+rVV10": 1, "energy_eV": {"r²SCAN+rVV10": 3.69, "RPBE": 2.36, "rev-vdW-DF2": 3.23}, "methods_on_the_sign": "they agree", "bonds_cut": {"Ag–Ag": 8}, "atoms_tried": 1, "largest_move_of_the_rest_Å": 0.04}]}, "the_modified_layer": {"about": "All in r²SCAN+rVV10, as means over each group. For the surface's own atoms, two numbers are the values before and after the modification. Bonds are judged by distance. A back bond joins two of the starting surface's atoms, other than H and terminal groups, and counts as broken once it's 25% longer or another atom has gone into it. ICOHP (more negative for a stronger covalent bond, and not a bond energy) and the bond order ICOBI come from our DFT code's own, still provisional projection, and compare only between bonds of the same elements. Bader's charges are left out where their basins are in doubt. Löwdin's depend on the projection, and show only trends.", "added_atoms": [{"atoms": "4 Cl, bonded to 4 Ag", "height_over_those_Å": 1.75, "Bader_charge_e": -0.55, "Löwdin_charge_e": -0.55, "Cl–Ag": {"length_Å": 2.714, "range_Å": [2.69, 2.75], "ICOHP_eV": -0.69, "ICOBI": 0.11}}], "lowest_and_highest_added_atom_over_the_starting_top_Å": [1.77, 1.77], "mean_distance_to_the_nearest_like_added_atom_Å": {"Cl": 4.08}, "the_surface's_atoms": [{"atoms": "8 Ag, bonded to 1 Cl of the added atoms", "rise_Å": 0.02, "Bader_charge_e": [-0.02, 0.13], "change_of_Löwdin_charge_e": 0.15, "back_bonds_an_atom": {"before": 8.0, "kept": 8.0}, "kept_back_bonds": {"to": "Ag", "length_Å": [2.87, 2.88], "ICOHP_eV": [-0.65, -0.62], "ICOBI": [0.105, 0.098]}}, {"atoms": "4 Ag, bonded to 2 Cl of the added atoms", "rise_Å": 0.02, "Bader_charge_e": [-0.02, 0.23], "change_of_Löwdin_charge_e": 0.26, "back_bonds_an_atom": {"before": 8.0, "kept": 8.0}, "kept_back_bonds": {"to": "Ag", "length_Å": [2.87, 2.9], "ICOHP_eV": [-0.65, -0.58], "ICOBI": [0.105, 0.09]}}], "broken_back_bonds_in_the_cell": 0}, "levels_eV": {"work_function_before_and_after": {"r²SCAN+rVV10": [4.28, 5.2], "RPBE": [4.05, 4.98], "rev-vdW-DF2": [4.53, 5.38]}, "its_change": {"r²SCAN+rVV10": 0.92, "RPBE": 0.93, "rev-vdW-DF2": 0.85}}, "other_structures": {"others_that_r²SCAN+rVV10_relaxed_to_within_0.01_to_0.2_eV_a_cell": 4, "some_with_other_sites_or_bonds (which needn't be the next lowest)": [{"r²SCAN+rVV10_energy_above_this_one_eV_a_cell": 0.26, "added_atoms": "2 Cl bonded to 2 Ag; 2 Cl bonded to 4 Ag. Broken bonds of the surface's own: 0."}, {"r²SCAN+rVV10_energy_above_this_one_eV_a_cell": 0.6, "added_atoms": "4 Cl bonded to 4 Ag. Broken bonds of the surface's own: 8. New ones: 8."}]}, "structure": {"about": "Relaxed in r²SCAN+rVV10, in Cartesian Å, and without its 48 deepest atoms.", "cell": [[11.53, 0.0, 0.0], [0.0, 11.53, 0.0], [0.0, 0.0, 28.0]], "added": ["Cl 5.78 0.01 11.90", "Cl 2.89 2.89 11.90", "Cl 8.66 8.66 11.90", "Cl 0.01 5.77 11.90"], "others": ["Ag 7.25 1.49 10.15", "Ag 10.14 10.14 10.15", "Ag 1.49 7.25 10.15", "Ag 4.37 4.37 10.15", "Ag 7.20 10.09 10.15", "Ag 4.32 1.44 10.15", "Ag 10.09 7.20 10.15", "Ag 1.44 4.32 10.15", "Ag 10.05 4.28 10.14", "Ag 7.16 7.16 10.14", "Ag 1.40 1.40 10.14", "Ag 4.28 10.05 10.14", "Ag 1.44 10.09 10.09", "Ag 7.21 4.33 10.09", "Ag 10.09 1.44 10.09", "Ag 4.33 7.21 10.09", "Ag 8.65 2.88 8.12", "Ag 5.77 5.76 8.12", "Ag 11.53 11.53 8.12", "Ag 2.88 8.65 8.12", "Ag 5.77 0.00 8.11", "Ag 8.63 11.51 8.11", "Ag 8.65 8.65 8.11", "Ag 0.00 5.77 8.11", "Ag 2.88 2.88 8.11", "Ag 5.75 2.87 8.11", "Ag 11.51 8.63 8.11", "Ag 2.87 5.75 8.11", "Ag 8.67 5.78 8.11", "Ag 2.90 0.02 8.11", "Ag 5.78 8.66 8.11", "Ag 0.02 2.90 8.11"]}, "run_times": ["r²SCAN+rVV10 relaxation of the starting surface in our DFT code, with other functionals' single points (80 atoms): 1,541 s on 16 vCPUs (AMD EPYC).", "r²SCAN+rVV10 relaxations of a gas in our DFT code, with other functionals' single points, 6 runs (1 to 2 atoms): 29 to 343 s each on 8 vCPUs (AMD EPYC).", "relaxations with the treatment undone, on the learned potential PET-MAD-S (1.6): 39 s on 32 vCPUs (AMD EPYC).", "r²SCAN+rVV10 relaxations of the surfaces that products leave behind, in our DFT code, with other functionals' single points, 2 runs (79 to 83 atoms): 731 to 1,712 s each on 32 vCPUs (AMD EPYC).", "basin hopping on the learned potentials PET-MAD-XS and PET-MAD-S (1.6), 2 runs (84 atoms): 657 to 1,074 s each on 16 vCPUs (AMD EPYC).", "r²SCAN+rVV10 relaxations of a coverage's candidates in our DFT code, with other functionals' single points (84 atoms): 2,730 s on 32 vCPUs (AMD EPYC).", "relaxations with a learned potential, and not DFT, 3 runs (84 atoms): 1 s each on one shared H100."]}